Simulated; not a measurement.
{"formula": "Na2NpSbTe4", "space_group": "P2/m", "property": "effective masses", "method": {"name": "r²SCAN+rVV10 without spin–orbit coupling or phonons, as the bare bands' conductivity masses, averaged over each edge's carriers at 300 K", "program": "The DFT code and BoltzTraP2 26.3.1", "known_error": "We have no test on magnets or on f bands, whose masses depend strongly on the functional."}, "notes": ["A carrier's mass is the harmonic mean over directions.", "The distance to the next band is the least at one k-point, among the states within 0.1 eV of the edge.", "The moments are held in their order, which a real crystal may have lost at 300 K. Another order, even of nearly the same energy, can halve or double a heavy mass.", "Values are capped at 50 mₑ. A heavier mass is only rough, and the interpolation's noise can make it far too light.", "In reality an actinide's 5f bands are much changed by spin–orbit coupling and by correlation, which are left out, so the figures for any edge that is made of them are only a rough guide.", "The remaining notes are on the crystal's structure and ground state.", "A partly filled 5f shell has several states in r²SCAN, and a calculation can end in one that is up to 0.1 eV per atom above the lowest, with another gap and another ranking of the magnetic orders.", "The ground state's moments on neptunium are the spins alone, without the orbital moments that spin–orbit coupling brings. The real moments on neptunium, and their order, may be quite different, or they may vanish.", "The ground state's two gaps alone don't show whether spin–orbit coupling has inverted the bands.", "With moments on an open 5f shell, the gap in r²SCAN+rVV10 was typically one to two thirds of HSE06's in our tests, both without spin–orbit coupling, which may narrow them.", "With spin–orbit coupling a gap in r²SCAN+rVV10 is usually too narrow, unless the bands are inverted, so it needn't be nearer the real one than the gap without.", "r²SCAN+rVV10 can choose the wrong magnetic order, or give one to a crystal that really has none."], "caution": "Some of these results are doubtful; see the notes after them.", "values": {"electron_mass_mₑ": 0.26, "electron_masses_by_direction_mₑ": {"along b": 0.15, "along a": 0.31, "normal to the ab plane": 0.6}, "electron_density_of_states_mass_mₑ": 0.44, "effective_density_of_conduction_states_at_300_K_per_cm3": 7.3e+18, "distance_to_the_next_conduction_band_of_its_spin_eV": 0.0, "hole_mass_mₑ": 1.5, "hole_masses_by_direction_mₑ": {"along [101]": 0.65, "along b": 2.4, "along [10−1]": "over 50"}, "hole_density_of_states_mass_mₑ": 2.3, "effective_density_of_valence_states_at_300_K_per_cm3": 9e+19, "distance_to_the_next_valence_band_of_its_spin_eV": 0.19}, "structure": {"cell": {"a": 7.738, "b": 4.447, "c": 7.862, "beta": 109.04}, "sites": [["Na", "1a", 0, 0, 0], ["Na", "1e", 0.5, 0.5, 0], ["Np", "1f", 0, 0.5, 0.5], ["Sb", "1g", 0.5, 0, 0.5], ["Te", "2m", 0.253, 0, 0.7404], ["Te", "2n", 0.2603, 0.5, 0.2636]], "relaxed_in": "r²SCAN+rVV10", "starting_structure": "a calculated one from the Alexandria database"}, "ground_state": {"method": "r²SCAN+rVV10", "program": "dft", "energy_above_hull_meV_per_atom": 9, "magnetic_order": "antiferromagnetic", "kind_of_order_is_decided_in_this_method": false}, "notes_on_the_results": {"notes": ["Spin–orbit coupling, which is left out, takes much of r²SCAN+rVV10's gap, so the real masses may be far from these, and even several times lighter.", "Holes: 0.65 mₑ along [101], 2.40 along b and 190 along [10−1], with a harmonic mean of 1.54. Their density-of-states mass, with all bands and valleys, is 2.34 mₑ. At the edge's own wavevector, the next band of its spin lies 0.30 eV lower. Among the states within 0.1 eV of the edge, that vertical distance falls to about 0.19 eV.", "The gap of these bands, 0.71 eV, is well under HSE06's, 1.35, so a light band's mass is probably too light.", "The magnetic cell is twice as large as the crystal's primitive cell. That folds the bands, so the next band can be the same one, brought from another wavevector.", "The remaining notes are on the crystal's structure and ground state.", "Its orders lie further apart than couplings of spins could put them, mostly by their fillings of the 5f orbitals, so the order is in doubt."]}, "run_times": {"this_property": ["r²SCAN+rVV10 single point with band energies, 6 runs (16 atoms, 72 k-points, spin-polarised): from 76 s (bands at 39 k-points) to 9.2 min (bands at 320 k-points) on 16 vCPUs, summing to 35 min.", "BoltzTraP2, band interpolation and Boltzmann transport (16 atoms, 10 bands, 670 irreducible k-points): 22 s on 4 vCPUs (Intel Xeon).", "Together these used 9.5 vCPU-hours."]}}